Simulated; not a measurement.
{"title": "Dissociative adsorption, on bare RuO₂(110): HfCl₄ dissociates at its bond to Cl", "sort": "dissociative adsorption", "process": "Steps of this sort occur in chemical vapour and atomic layer deposition. These molecules and this surface are one of many combinations that were calculated for comparison, and need not be a working process.", "equation": "HfCl₄ → HfCl₃* + Cl*", "notation": "A star marks what is bound to the surface.", "surface": "bare RuO₂(110)", "molecules": ["HfCl₄, hafnium tetrachloride"], "series": [{"series": "on several surfaces: HfCl₄ dissociates at its bond to Cl", "what_changes": "the surface", "here": "bare RuO₂(110)"}, {"series": "on bare RuO₂(110): MCl₄ dissociates at its bond to Cl", "what_changes": "the central atom M", "here": "Hf"}, {"series": "on bare RuO₂(110): HfL₄ dissociates at its bond to L", "what_changes": "the ligand L", "here": "Cl"}], "method": {"slab": "The slab was cut from the bulk crystal, with 3 trilayers. The lowest is held at the bulk's places. The cell has r²SCAN+rVV10's own lattice constants. For this record DFT relaxed all but the 36 held atoms of the slab's 108 (Ru₃₆O₇₂), in a periodic cell of 11.25 by 11.25 Å at 112° (1.18 nm²) that is 27.5 Å high.", "dft": "Plane-wave PAW DFT in our DFT code, with a cutoff of 540 eV (around which the plane waves fade out), a 3×3 mesh of k-points centred on Γ, Gaussian smearing of 0.2 eV and a dipole correction. Each gas is one molecule in a box, at the same cutoff. Structures were converged on r²SCAN+rVV10's own forces, to 0.03 eV/Å unless a doubt says otherwise, by our optimiser, in which a learned potential only chooses the next point. Each energy is then a single point with a search for lower electronic states, magnetic ones included. That search keeps the metal's magnetic order.", "search": "Paths were searched with the potential PET-MAD (PET-MAD-S 1.6, learned from r²SCAN without spin), with D3(BJ) added. From 10 choices of reacting atoms it relaxed 198 poses with the bonds half made, tried to climb from 35 of them to saddles, and drove the bonds from 20 other starts, and found 20 paths, repeats included. The choices were of these sorts: with the molecule's Hf brought to an O atom bonded to two Ru, and its Cl to a Ru atom bonded to five O; with the molecule's Hf brought to an O atom bonded to three Ru, and its Cl to a Ru atom bonded to five O; over one Ru atom; with the molecule's Hf brought to a Ru atom bonded to five O, and its Cl to a Ru atom bonded to five O; with only the ligand brought to a Ru atom bonded to five O. A second learned potential made 155 further searches for saddles and relaxed 200 poses of the adsorbed gas. 9 of the lowest paths were then tried in DFT. The record gives one that runs downhill from the gas if there is one, and otherwise the lowest, preferring those without side reactions. Each saddle has a negative curvature in DFT, and was followed down on both sides. A lower path, or another reaction altogether, may exist. Any barrier between the gas and the path's start wasn't searched for in DFT.", "zero_point_terms": "They are harmonic, from the vibrations of 11 atoms at and around the reacting bonds, with all the others held. Each is for r²SCAN+rVV10's own states, and needn't suit a method whose value is between others.", "warnings": "The optimiser's points go through the program's interface for dynamics, which can warn of a trajectory's energy whenever the search jumps to an unrelated structure. A real change of electronic state at a given structure shows against its single point, and is then listed as a doubt."}, "known_errors": ["This sort of step missed our check against measurements. Against 10 barriers from the gas to the dissociation of H₂, CH₄ and NH₃ on elemental metals, derived from experiments, r²SCAN+rVV10 was off by 0.34 eV on average (55% of their mean size), and too low in 9. Of 24 differences over 0.3 eV between those cases, r²SCAN+rVV10 had the right sign in 24, and was off by 0.26 eV (35%) on average. Most of the references are for a rigid face, where ours relaxes. That of H₂ on Ru is on the way in from the gas, where ours is a later saddle. No precursor was checked.", "In 97 random steps of this kind, searched with one potential, a second search with twice the tries found a path more than 0.1 eV lower, or one with no barrier, in 16, where barriers averaged 0.9 eV. Three slower ones hadn't ended, and neither search can find a mechanism that wasn't among its routes.", "On our structures, mostly of non-metals, VASP's single points repeated 133 of r²SCAN+rVV10's barriers to 0.008 eV on average (1% of their mean size), and 159 reaction energies to 0.012 eV (1%). A finer k-mesh moved such values by under 0.01 eV on average (under 1%), and by 0.17 eV at most.", "Energies are electronic ones, extrapolated to no smearing, with no zero-point, thermal or entropy terms and no spin–orbit coupling. They hold for this slab and coverage, and the slab's size wasn't varied for this case."], "doubts": ["Some of these results are doubtful; see the notes after them."], "reacting_bonds": {"site_and_mechanism": "with only the ligand brought to a Ru atom bonded to five O", "bonds_to_break": ["Hf109–Cl111"], "pairs_that_the_search_drew_together": ["Cl111–Ru82"]}, "outcome": "One saddle was found on the path.", "values": [{"quantity": "barrier", "definition": "The energy of the saddle less that of the adsorbed complex. The path itself starts 0.48 eV above the latter, and no barrier between those two was calculated.", "eV": null}, {"quantity": "saddle's energy from the gas", "definition": "The energy of the saddle less that of the reactants apart. It's negative where the saddle lies below the gas's level.", "eV": null}, {"quantity": "reverse barrier", "definition": "The energy of the saddle less that of the path's end.", "eV": {"r²SCAN+rVV10": 0.04, "rev-vdW-DF2": 0.06, "RPBE": 0.05}, "agreement": "The slab's 2 methods with dispersion span 0.02 eV.", "zero_point_term_to_add_eV": {"r²SCAN+rVV10": -0.01}}, {"quantity": "adsorption energy", "definition": "The energy of the adsorbed complex less that of the reactants apart. It's negative where the gas binds, before it reacts. Only places near the reacting sites were searched.", "eV": {"r²SCAN+rVV10": -3.3, "rev-vdW-DF2": -3.08, "RPBE": -1.1}, "zero_point_term_to_add_eV": {"r²SCAN+rVV10": 0.04}}, {"quantity": "reaction energy", "definition": "The energy of the path's end less that of the reactants apart. It's negative where the step releases energy. The product is the minimum in which this path ends, and may not be the lowest.", "eV": {"r²SCAN+rVV10": -2.79, "rev-vdW-DF2": -2.51, "RPBE": -0.98}, "zero_point_term_to_add_eV": {"r²SCAN+rVV10": 0.03}}, {"quantity": "reaction energy to the lowest product found", "definition": "The same equation's energy, to the lowest product of a separate search over sites and conformers, which a learned potential proposed and DFT relaxed. No path to that product was calculated. This case's series take this value. Its route or site, before it relaxed: with only the ligand brought to a Ru atom bonded to five O. In it Ru82 is bonded to O92, O70, O99, O94, O102 and Cl110; Hf109 is bonded to O105, O103, Cl113, O93, Cl111 and Cl112; Cl110 is bonded to Ru82.", "eV": {"r²SCAN+rVV10": -4.36, "rev-vdW-DF2": -4.01, "RPBE": -1.83}}], "rate_constants": {"about": "log₁₀ of rates in s⁻¹ over one saddle at one site, by harmonic transition-state theory. Each takes its method's energies, and r²SCAN+rVV10's quantum vibrations of the atoms that the zero-point terms cover, with those under 50 cm⁻¹ raised to that. The spread is that of the methods with dispersion. It isn't the whole error, since tunnelling, other paths, anharmonic motion and the other atoms' entropy are left out. None is given where a barrier is too low for the theory, or from a molecule that the method binds by under 3kT. They haven't been checked against measurements, and aren't rates of growth or etching.", "tables": [{"of": "Backwards from the path's end over the saddle.", "rates": [{"celsius": 100, "log10_per_second": {"r²SCAN+rVV10": 11.8, "rev-vdW-DF2": 11.6, "RPBE": 11.7}, "spread_in_decades": 0.2}, {"celsius": 200, "log10_per_second": {"r²SCAN+rVV10": 11.9, "rev-vdW-DF2": 11.8, "RPBE": 11.8}, "spread_in_decades": 0.1}, {"celsius": 300, "log10_per_second": {"r²SCAN+rVV10": 12.0, "rev-vdW-DF2": 11.9, "RPBE": 11.9}, "spread_in_decades": 0.1}, {"celsius": 400, "log10_per_second": {"r²SCAN+rVV10": 12.1, "rev-vdW-DF2": 12.0, "RPBE": 12.0}, "spread_in_decades": 0.1}]}]}, "notes": ["In the potential, 1 of the 20 paths that were found reached the product with no saddle.", "In rev-vdW-DF2 the atoms' moments differ much from r²SCAN+rVV10's in the surface before the step, the saddle, the path's end and the adsorbed complex.", "In RPBE the atoms' moments differ much from r²SCAN+rVV10's in the surface before the step, the saddle, the path's end and the adsorbed complex."], "states": {"about": "All of these are r²SCAN+rVV10's, unless a key names another method. An atom's number is its place in the cell, and a bonded neighbour is any atom within about 1.3 times the sum of the covalent radii, which at a saddle can be a mere contact. Energies count from the surface before the step, with any arriving gas far away. An imaginary wavenumber is from DFT's curvature along a direction that the optimiser's model gave, so its size is a lower limit. Atoms' moments are Hirshfeld's. Where a molecule has no bound empty level, its LUMO is a state of its box. A d band's centre is taken from 10 eV below the Fermi level to 5 eV above. The dipole is the whole cell's, and is positive where its positive end is on top.", "in_order": [{"state": "the surface before the step", "is": "a minimum", "bonded_neighbours_Å": {"Ru82": "O70 1.85, O92 1.97, O94 1.97, O99 1.97, O102 1.97"}, "bader_charges_e": {"Ru82": 1.73}, "moments_muB": {"cell": 10.12, "Ru82": -0.88}, "work_function_eV": 5.67, "d_band_centres_from_the_fermi_level_eV": {"Ru82": -1.42}, "cell's_moment_by_method_muB": {"r²SCAN+rVV10": 10.1, "rev-vdW-DF2": 6.4, "RPBE": 7.6}, "dipole_e_Å": 0.07}, {"state": "the arriving gas", "is": "a molecule of HfCl₄", "lengths_Å": {"Hf109–Cl111": 2.3}, "bonded_neighbours_Å": {"Hf109": "Cl111 2.30, Cl110 2.30, Cl112 2.30, Cl113 2.30", "Cl111": "Hf109 2.30"}, "bader_charges_e": {"Hf109": 2.39, "Cl111": -0.6}, "homo_lumo_gap_eV": {"r²SCAN+rVV10": 5.88}}, {"state": "the adsorbed complex", "is": "a minimum off the path, the lowest that was found with the gas whole, which may lie at another site", "energy_eV": -3.3, "lengths_Å": {"Hf109–Cl111": 2.34, "Hf109–O105": 2.07, "Hf109–O103": 2.07}, "bonded_neighbours_Å": {"O103": "Ru87 2.02, Ru85 2.02, Hf109 2.07", "O105": "Ru87 2.02, Ru90 2.02, Hf109 2.07", "Hf109": "O105 2.07, O103 2.07, Cl111 2.34, Cl112 2.41, Cl113 2.74, Cl110 2.74", "Cl111": "Hf109 2.34"}, "bader_charges_e": {"O103": -1.06, "O105": -1.06, "Hf109": 2.52, "Cl111": -0.61, "sum over the atoms from the gas": 0.21}, "moments_muB": {"cell": 8.64, "O103": 0.14, "O105": 0.13, "Hf109": -0.01, "Cl111": 0.0}, "work_function_eV": 6.9, "dipole_e_Å": -0.72, "other_bonds_since_the_reactants": "Ru82–Cl110, Ru83–Cl113, O103–Hf109 and O105–Hf109 formed"}, {"state": "the path's start", "is": "a minimum", "energy_eV": -2.82, "lengths_Å": {"Hf109–Cl111": 2.64, "Cl111–Ru82": 2.57}, "other_bonds_since_the_reactants": "Ru81–Cl113 and O106–Hf109 formed"}, {"state": "the saddle", "is": "a saddle", "energy_eV": -2.75, "lengths_Å": {"Hf109–Cl111": 3.24, "Cl111–Ru82": 2.38}, "imaginary_wavenumber_per_cm": 46, "bonded_neighbours_Å": {"Ru82": "O70 1.96, O99 1.98, O102 1.98, O94 1.99, O92 1.99, Cl111 2.38", "Hf109": "O106 1.89, Cl110 2.31, Cl112 2.31, Cl113 2.46", "Cl111": "Ru82 2.38"}, "bader_charges_e": {"Ru82": 1.78, "Hf109": 2.47, "Cl111": -0.55, "sum over the atoms from the gas": 0.12}, "moments_muB": {"cell": 9.49, "Ru82": -1.03, "Hf109": 0.01, "Cl111": -0.06}, "work_function_eV": 6.1, "dipole_e_Å": -0.2, "other_bonds_since_the_reactants": "Ru81–Cl113 and O106–Hf109 formed"}, {"state": "the path's end", "is": "a minimum", "energy_eV": -2.79, "lengths_Å": {"Hf109–Cl111": 3.9, "Cl111–Ru82": 2.3}, "bonded_neighbours_Å": {"Ru82": "O70 1.96, O99 1.98, O102 1.98, O92 1.99, O94 1.99, Cl111 2.30", "Hf109": "O106 1.89, Cl112 2.30, Cl110 2.30, Cl113 2.41", "Cl111": "Ru82 2.30"}, "bader_charges_e": {"Ru82": 1.8, "Hf109": 2.45, "Cl111": -0.49, "sum over the atoms from the gas": 0.19}, "moments_muB": {"cell": 9.38, "Ru82": -1.07, "Hf109": 0.01, "Cl111": -0.11}, "work_function_eV": 5.94, "dipole_e_Å": -0.1, "other_bonds_since_the_reactants": "Ru81–Cl113 and O106–Hf109 formed"}]}, "structures": {"about": "Positions in Å of the reacting groups and the atoms that hold them, with the vacuum along +z. The slab is periodic in its plane, so two bonded atoms may be printed a cell apart. The minima and saddles are r²SCAN+rVV10's.", "the path's start": "O70 1.76 2.59 11.64; Ru81 5.29 7.80 13.56; Ru82 1.80 2.65 13.56; O92 1.16 4.53 13.51; O94 3.78 2.75 13.51; O99 2.39 0.76 13.66; O102 -0.18 2.51 13.66; O106 3.54 5.23 14.70; Hf109 3.54 5.23 16.62; Cl110 5.16 4.13 17.85; Cl111 2.10 3.09 16.07; Cl112 1.92 6.33 17.84; Cl113 4.99 7.36 16.07", "the saddle": "O70 1.76 2.60 11.63; Ru81 5.30 7.82 13.52; Ru82 1.79 2.64 13.58; O92 1.16 4.53 13.52; O94 3.78 2.75 13.52; O99 2.39 0.76 13.64; O102 -0.18 2.50 13.64; O106 3.55 5.23 14.77; Hf109 3.76 5.54 16.63; Cl110 5.17 4.15 17.81; Cl111 1.98 2.92 15.94; Cl112 1.95 6.34 17.81; Cl113 5.10 7.53 16.12", "the path's end": "O70 1.77 2.61 11.62; Ru81 5.31 7.84 13.50; Ru82 1.78 2.63 13.58; O92 1.16 4.52 13.55; O94 3.77 2.75 13.55; O99 2.39 0.74 13.60; O102 -0.19 2.50 13.60; O106 3.56 5.25 14.87; Hf109 3.99 5.88 16.61; Cl110 5.29 4.40 17.78; Cl111 1.84 2.71 15.88; Cl112 2.13 6.55 17.78; Cl113 5.30 7.82 16.06"}, "notes_on_the_results": {"doubts": ["This slab's lowest state is magnetic in r²SCAN+rVV10, and more weakly so in RPBE, which wasn't checked against a measurement.", "The path's start lies 0.48 eV above the adsorbed complex. No path up to it was converged, so a higher saddle may lie there. Or a much easier way may start from that complex."]}, "run_times": ["search for the step's paths with the learned potential PET-MAD and D3(BJ) (113 atoms): 3,771 s on 16 vCPUs (Intel Xeon).", "first guesses at the step's saddles with the learned potential PET-MAD and D3(BJ) (113 atoms): 289 s on 16 vCPUs (Intel Xeon).", "searches for saddles and their ends with a learned potential, and not DFT, 3 runs (113 atoms): 27 to 256 s each on one shared H100.", "turning groups about their bonds, with no energies: 2 s on 4 vCPUs (AMD EPYC).", "relaxations with a learned potential, and not DFT, 2 runs (113 atoms): 19 to 35 s each on one shared H100.", "checks of the proposed structures with the learned potential PET-MAD and D3(BJ), 2 runs (113 atoms): 23 to 136 s each on 8 vCPUs (AMD EPYC, Intel Xeon).", "r²SCAN+rVV10 relaxation in our DFT code, with the learned potential PET-MAD choosing the steps, 7 runs (108 to 113 atoms): 560 to 2,204 s each on 32 vCPUs (AMD EPYC, Intel Xeon).", "r²SCAN+rVV10 single point in our DFT code, with a search for lower electronic states, 10 runs (108 to 113 atoms): 338 to 1,134 s each on 32 vCPUs (AMD EPYC, AMD EPYC 9755, Intel Xeon).", "r²SCAN+rVV10 relaxation of a molecule in our DFT code, with the learned potential PET-MAD choosing the steps (5 atoms): 17 s on 8 vCPUs (AMD EPYC).", "r²SCAN+rVV10 single point of a molecule in our DFT code, with a search for lower electronic states (5 atoms): 31 s on 8 vCPUs (AMD EPYC).", "r²SCAN+rVV10 search for saddles and their ends in our DFT code, with the learned potential PET-MAD choosing the steps (113 atoms): 26,106 s on 32 vCPUs (Intel Xeon).", "search for the lowest product with the learned potential PET-MAD and D3(BJ) (113 atoms): 531 s on 16 vCPUs (AMD EPYC).", "rev-vdW-DF2 single point in our DFT code, with a search for lower electronic states, 2 runs (108 to 113 atoms): 476 to 544 s each on 32 vCPUs (AMD EPYC 9755, Intel Xeon).", "RPBE single point in our DFT code, with a search for lower electronic states, 2 runs (108 to 113 atoms): 302 to 705 s each on 32 vCPUs (AMD EPYC, AMD EPYC 9755).", "rev-vdW-DF2 single point of a molecule in our DFT code, with a search for lower electronic states (5 atoms): 22 s on 8 vCPUs (AMD EPYC).", "RPBE single point of a molecule in our DFT code, with a search for lower electronic states (5 atoms): 8 s on 8 vCPUs (AMD EPYC).", "rev-vdW-DF2 single points on 3 structures in our DFT code, with a search for lower electronic states (113 atoms): 777 s on 32 vCPUs (AMD EPYC).", "RPBE single points on 3 structures in our DFT code, with a search for lower electronic states (113 atoms): 1,853 s on 32 vCPUs (Intel Xeon).", "r²SCAN+rVV10 force constants by finite differences in our DFT code, 4 runs (108 to 113 atoms): 3,856 to 5,079 s each on 32 vCPUs (AMD EPYC 9755, Intel Xeon).", "r²SCAN+rVV10 force constants by finite differences in our DFT code (5 atoms): 82 s on 8 vCPUs (AMD EPYC)."]}